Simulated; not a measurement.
{"formula": "La3Ga2CrO9", "space_group": "P-3m1", "property": "refractive index and optical absorption", "method": {"name": "r²SCAN+U by independent particles, moved to HSE06's gap, without excitons, local fields, phonons or spin–orbit coupling", "program": "dft", "known_error": "We have no test on magnets, and in our tests on 54 other crystals with direct gaps over 1.2 eV, it missed the refractive index measured below the gap by 3% on average."}, "notes": ["In a magnet one shift for all transitions is crude, and those within an ion's own shell, which colour many such crystals, are missing. r²SCAN+U misplaces the f levels of La, so the transitions from or to them are unreliable.", "The onsets share the error of HSE06's gap. In our tests on 44 magnetic insulators of 3d metals, HSE06 missed the measured gap, mostly an edge of absorption, by 0.7 eV on average, and was usually too wide.", "The remaining notes are on the crystal's structure and ground state.", "In our tests on oxides, the gap in r²SCAN with a U missed measured ones by 0.5 eV on average, and was about as often too wide as too narrow.", "r²SCAN+U can choose the wrong magnetic order, or give one to a crystal that really has none."], "caution": "Some of these results are doubtful; see the notes after them.", "structure": {"cell": {"a": 5.485, "c": 6.718}, "sites": [["La", "1a", 0, 0, 0], ["La", "2d", "1/3", "2/3", 0.3347], ["Ga", "2d", "1/3", "2/3", 0.8342], ["Cr", "1b", 0, 0, 0.5], ["O", "3e", 0.5, 0, 0], ["O", "6i", 0.1671, 0.8329, 0.6671]], "relaxed_in": "r²SCAN+U (U = 1 eV on Cr)", "starting_structure": "a calculated one from the Alexandria database"}, "values": {"refractive_index_at_long_wavelengths": 2.14, "electronic_permittivity": 4.57, "refractive_index_at_589_nm": 2.19, "birefringence_at_long_wavelengths": 0.001, "birefringence_at_589_nm": 0.001, "abbe_number": 34, "onset_of_direct_absorption_at_1_per_μm_eV": 4.29, "onset_above_band_gap_eV": 0.61, "onset_of_direct_absorption_at_10_per_μm_eV": 5.72, "direct_absorption_at_589_nm_per_μm": 0, "efficiency_of_an_ideal_solar_cell_0.5_μm_thick_by_direct_absorption_percent": 0.0}, "ground_state": {"method": "r²SCAN+U", "program": "dft", "energy_above_hull_meV_per_atom": 42, "magnetic_order": "antiferromagnetic"}, "notes_on_the_results": {"notes": ["Every transition is moved up by 1.06 eV, which makes the least direct gap 3.92 eV, as in HSE06. The band gap in HSE06 is 3.68 eV, and without phonons nothing is absorbed between the two.", "The transition across r²SCAN+U's least direct gap is forbidden or nearly so: its Kane energy 2|p|²/m is under 0.01 eV. The first transition at that point whose mean Kane energy is 1 eV or more lies 2.18 eV higher.", "Direct absorption that is under 1 per μm, but can still matter in a thick piece, begins at the least direct gap of 3.92 eV.", "The polarisations' onsets lie close together: their spread, from where one reaches 1 per μm to where all do, is 0.05 eV.", "Up to 11 eV, the mean ε₂, smoothed by 0.1 eV, has peaks of 0.72 at 4.8 eV, 6.6 at 6.8 eV and 7.7 at 8.5 eV.", "The order of its spins splits polarisations that the given structure makes alike, so the spread of the onsets is unsure, and the birefringence may owe something to that order."]}, "run_times": {"this_property": ["HSE06 single point with band energies (30 atoms, 18 k-points, bands at 6 k-points, spin-polarised): 77 s on 16 vCPUs (AMD EPYC).", "r²SCAN+U single point with independent-particle optics (30 atoms, 144 k-points, 289 bands, k·p interpolation between the k-points, spin-polarised): 4.4 min on 16 vCPUs (AMD EPYC).", "r²SCAN+U single point with independent-particle optics (30 atoms, 144 k-points, 1 k-point for the optics, 127 empty bands, spin-polarised): 2.7 min on 16 vCPUs (AMD EPYC).", "Together these used 2.2 vCPU-hours."]}}